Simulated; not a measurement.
{"formula": "Ga2S3", "space_group": "Cc", "property": "the optical frequencies, with the atoms that move in each", "method": {"name": "lattice dynamics at Γ, starting from the crystal as relaxed in r²SCAN", "program": "our DFT code", "run_in": "r²SCAN", "as_run": ["Our DFT code calculated the vibrations at Γ by perturbation theory in r²SCAN, for the relaxed crystal."], "in_general": "The harmonic frequencies at the zone centre of the primitive cell are calculated in the ground state's own method and magnetic order, for a metal or an insulator. They leave out the longitudinal shift, anharmonicity and the rest of the zone, so they can't show that a crystal is stable. Against 15 or more crystals' measurements, r²SCAN's and HSE06's highest frequency was typically 2 or 3% off, more if soft. Our DFT code gives the force constants, or VASP the forces on displaced atoms, from which our own scripts take them. The scripts impose the crystal's symmetry and the acoustic sum rule, and find the modes."}, "notes": ["Our DFT code calculated the vibrations at Γ by perturbation theory in r²SCAN, for the relaxed crystal."], "values": {"lowest_optical_vibration_at_Γ_in_cm⁻¹": 74, "highest_vibration_at_Γ_without_the_longitudinal_shift_in_cm⁻¹": 405}, "structure": {"cell": {"a": 11.254, "b": 6.459, "c": 7.059, "beta": 121.07}, "sites": [["Ga", "4a", 0, 0.0663, 0], ["Ga", "4a", 0.159, 0.4024, 0.4902], ["S", "4a", 0.0304, 0.4128, 0.1076], ["S", "4a", 0.202, 0.0894, 0.6343], ["S", "4a", 0.3631, 0.4129, 0.117]], "relaxed_in": "r²SCAN", "starting_structure": "a measured one from the Crystallography Open Database"}, "notes_on_the_results": {"notes": ["Optical vibrations at Γ in cm⁻¹, each with the element that has the largest share of its kinetic energy: 74 (58% Ga), 82 (64% Ga), 89 (70% S), 100 (72% Ga), 115 (77% Ga), 115 (63% S), 142 (55% Ga), 146 (68% Ga), 147 (51% Ga), 158 (62% Ga), 173 (53% S), 226 (86% S), 263 (59% Ga), 275 (51% S), 283 (53% S), 304 (72% S), 320 (80% S), 326 (83% S), 326 (81% S), 329 (80% S), 347 (97% S), 348 (88% S), 349 (94% S), 383 (65% S), 383 (69% S), 404 (79% S), 405 (80% S). In a polar crystal these are the transverse frequencies.", "Each element's frequency in cm⁻¹, if one of its atoms moved in every primitive cell, all in step, with the other atoms held, as a root mean square over sites and directions: Ga 208 and S 282. The root mean square of all the frequencies at Γ, with the three acoustic ones as zero, is 255 cm⁻¹."]}, "run_times": {"this_calculation": ["Our DFT code, r²SCAN DFPT Γ-point phonons with their ground state (10 atoms, 72 k-points): 22 s on 16 vCPUs (AMD EPYC)."]}}